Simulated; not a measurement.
{"formula": "Ca2MnTaO6", "space_group": "P-1", "property": "refractive index and optical absorption", "method": {"name": "r²SCAN+U by independent particles, moved to HSE06's gap, without excitons, local fields, phonons or spin–orbit coupling", "program": "dft", "known_error": "We have no test on magnets, and in our tests on 54 other crystals with direct gaps over 1.2 eV, it missed the refractive index measured below the gap by 3% on average."}, "notes": ["In a magnet one shift for all transitions is crude, and those within an ion's own shell, which colour many such crystals, are missing.", "The onsets share the error of HSE06's gap. In our tests on 44 magnetic insulators of 3d metals, HSE06 missed the measured gap, mostly an edge of absorption, by 0.7 eV on average, and was usually too wide.", "The remaining notes are on the crystal's structure and ground state.", "In our tests on oxides, the gap in r²SCAN with a U missed measured ones by 0.5 eV on average, and was about as often too wide as too narrow.", "r²SCAN+U can choose the wrong magnetic order, or give one to a crystal that really has none."], "caution": "Some of these results are doubtful; see the notes after them.", "structure": {"cell": {"a": 5.353, "b": 5.389, "c": 5.55, "alpha": 118.53, "beta": 118.52, "gamma": 90.16}, "sites": [["Ca", "2i", 0.2661, 0.7628, 0.5287], ["Mn", "1a", 0, 0, 0], ["Ta", "1e", 0.5, 0.5, 0], ["O", "2i", 0.1503, 0.2376, 0.8934], ["O", "2i", 0.2997, 0.8091, 0.0065], ["O", "2i", 0.3189, 0.3214, 0.5299]], "relaxed_in": "r²SCAN+U (U = 1.7 eV on Mn)", "starting_structure": "a calculated one from the Alexandria database"}, "values": {"refractive_index_at_long_wavelengths": 2.06, "electronic_permittivity": 4.26, "refractive_index_at_589_nm": 2.12, "refractive_index_at_589_nm_by_polarisation": {"at 60° from c": 2.05, "at 16° from a": 2.14, "at 23° from b": 2.16}, "birefringence_at_long_wavelengths": 0.094, "birefringence_at_589_nm": 0.111, "abbe_number": 27, "onset_of_direct_absorption_at_1_per_μm_eV": 3.41, "onset_above_band_gap_eV": 0.32, "onset_of_direct_absorption_at_10_per_μm_eV": 4.6, "direct_absorption_at_589_nm_per_μm": 0, "efficiency_of_an_ideal_solar_cell_0.5_μm_thick_by_direct_absorption_percent": 1.4}, "ground_state": {"method": "r²SCAN+U", "program": "dft", "energy_above_hull_meV_per_atom": 21, "magnetic_order": "antiferromagnetic"}, "notes_on_the_results": {"notes": ["Every transition is moved up by 1.49 eV, which makes the least direct gap 3.09 eV, as in HSE06. That is also its band gap.", "The transition across r²SCAN+U's least direct gap is forbidden or nearly so: its Kane energy 2|p|²/m is under 0.01 eV. The first transition at that point whose mean Kane energy is 1 eV or more lies 1.70 eV higher.", "Direct absorption that is under 1 per μm, but can still matter in a thick piece, begins at the least direct gap of 3.09 eV.", "Some polarisation reaches 1 per μm at 3.24 eV, but from 3.69 to 4.29 eV none does, and only at 4.64 eV do they all. The first polarisation lies at 22° from c and the last at 56° from c, 66° apart. In between, the strongest absorption falls back to 0.00 per μm, at 3.90 eV.", "Up to 10 eV, the mean ε₂, smoothed by 0.1 eV, has peaks of 0.18 at 3.5 eV, 2.3 at 4.9 eV and 6.9 at 7.2 eV.", "Sunlight (AM1.5G) offers 1.4 mA/cm² above the band gap of 3.09 eV, of which a film 500 nm thick on a mirror, with no reflection at its front, absorbs 0.6. With only the radiative loss of a perfect absorber with that gap, a film's efficiency would be 1.4%.", "A weaker band lies below the main absorption, and the onset at 1 per μm may be either's.", "The remaining notes are on the crystal's structure and ground state.", "The crystal lies 21 meV per atom above another structure of this formula, one built by analogy with a form of Ca₂CrTaO₆, in space group P-1 too but with its atoms arranged differently.", "Another structure of this formula, one from the Materials Project in space group P2_1/m, lies 7 meV per atom below the crystal.", "In rougher runs, whose k-points may differ, another magnetic order lies only 0.2 meV per Mn above the one that is given, and has a gap in r²SCAN+U that is about 0.7 eV narrower."]}, "run_times": {"this_property": ["HSE06 single point (20 atoms, 32 k-points, spin-polarised): 40 s on 16 vCPUs (AMD EPYC).", "r²SCAN+U single point with independent-particle optics (20 atoms, 196 k-points, 178 bands, k·p interpolation between the k-points, spin-polarised): 2.3 min on 16 vCPUs (AMD EPYC).", "r²SCAN+U single point with independent-particle optics (20 atoms, 196 k-points, 1 k-point for the optics, 68 empty bands, spin-polarised): 73 s on 16 vCPUs (AMD EPYC).", "Together these used 67 vCPU-minutes."]}}